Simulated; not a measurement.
{"formula": "Fr3K(SeO3)2", "space_group": "P-3m1", "property": "refractive index and optical absorption", "method": {"name": "r²SCAN by independent particles, moved to HSE06's gap, without excitons, local fields, phonons or spin–orbit coupling", "program": "dft", "known_error": "In our tests on 54 crystals with direct gaps over 1.2 eV, it missed the refractive index measured below the gap by 3% on average, while Abbe numbers were about a quarter too high, and absorption near the edge was often only half the measured."}, "notes": ["The remaining notes are on the crystal's structure and ground state.", "Nearly all the compounds of Fr from which the hull is built are copies of like elements' compounds, so a missing competing phase is likelier than usual.", "The gap in r²SCAN is typically 20 to 30% too narrow, by our tests."], "values": {"refractive_index_at_long_wavelengths": 1.7, "electronic_permittivity": 2.91, "refractive_index_at_589_nm": 1.73, "refractive_index_at_589_nm_by_polarisation": {"across c": 1.75, "along c": 1.68}, "birefringence_at_long_wavelengths": 0.07, "birefringence_at_589_nm": 0.074, "abbe_number": 41, "onset_of_direct_absorption_at_1_per_μm_eV": 5.43, "onset_above_band_gap_eV": 0.05, "onset_of_direct_absorption_at_10_per_μm_eV": 5.5, "direct_absorption_at_589_nm_per_μm": 0, "efficiency_of_an_ideal_solar_cell_0.5_μm_thick_by_direct_absorption_percent": 0.0}, "structure": {"cell": {"a": 6.51, "c": 7.985}, "sites": [["Fr", "1a", 0, 0, 0], ["Fr", "2d", "1/3", "2/3", 0.3396], ["K", "1b", 0, 0, 0.5], ["Se", "2d", "1/3", "2/3", 0.7981], ["O", "6i", 0.1964, 0.8036, 0.7095]], "relaxed_in": "r²SCAN", "starting_structure": "a guess, made by putting other elements into another crystal's structure, with its cell estimated from like compounds, by learned potentials and a fit to DFT's volumes"}, "ground_state": {"method": "r²SCAN", "program": "dft", "energy_above_hull_meV_per_atom": 0, "magnetic_order": "none"}, "notes_on_the_results": {"notes": ["Every transition is moved up by 0.87 eV, which makes the least direct gap 5.43 eV, as in HSE06. The band gap in HSE06 is 5.38 eV, and without phonons nothing is absorbed between the two.", "The transition across r²SCAN's least direct gap, at A, is forbidden or nearly so: its Kane energy 2|p|²/m is under 0.01 eV. The first transition at that point whose mean Kane energy is 1 eV or more lies 1.04 eV higher. But absorption is strong just above that gap, so the transition across the least direct gap doesn't describe the edge.", "The polarisations' onsets lie close together: their spread, from where one reaches 1 per μm to where all do, is 0.01 eV.", "Up to 12 eV, the mean ε₂, smoothed by 0.1 eV, has 6 peaks, of which the lowest in energy and the most prominent are 1.3 at 5.6 eV, 1.8 at 6.1 eV, 3.4 at 10.2 eV and 3.9 at 11.7 eV.", "The onsets share the error of HSE06's gap. In our tests on crystals other than halides to which it gave 4 to 6 eV, HSE06 missed 14 measured band gaps by 0.4 eV on average, nearly always too narrow, and 28 edges of absorption by as much, either way."]}, "run_times": {"this_property": ["HSE06 single point with band energies (12 atoms, 18 k-points, bands at 3 k-points): 28 s on 16 vCPUs (Intel Xeon).", "r²SCAN single point with independent-particle optics, 2 runs (12 atoms, 72 k-points): 35 s (1 k-point for the optics, 31 empty bands) and 16 min (54 empty bands, k·p interpolation between the k-points) on 4 vCPUs (Intel Xeon).", "Together these used 74 vCPU-minutes."]}}